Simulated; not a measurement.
{"formula": "C22H34N2Ni2O20", "space_group": "P-1", "property": "magnetic ground state among collinear orders", "method": {"name": "r²SCAN+rVV10", "program": "dft", "known_error": "On insulators without a U in our tests, it told rightly whether a magnet has a net moment or is an antiferromagnet in 124 of 135, missed measured ordered moments by 0.4 μB on average, and gave an order to 9 of 22 that really have none. Its competing phases and elements may have used any of our builds. Put on one zero, their energies agreed within 0.13 meV per atom in nine of ten, but about one magnetic run in fifty ended in another state."}, "notes": ["The formula unit of a net moment is NiC₁₁O₁₀NH₁₇.", "The moments are spins alone, and a site's is that within a sphere whose radius is about 0.4 of its atom's shortest bond.", "A label such as Ni1 counts that element's sites, in the structure's order.", "Without a U, the gap in r²SCAN+rVV10 of a compound with moments on an open d shell can be several times too narrow."], "caution": "Some of these results are doubtful; see the notes after them.", "values": {"magnetic_order": "ferrimagnetic", "kind_of_order_is_decided_in_this_method": false, "net_moment_μB_per_formula_unit": 0.0, "site_moments_μB": {"Ni1": 1.69, "Ni2": -1.65, "O1": -0.04, "O2": 0.04, "O3": -0.04}, "list_of_orders": [{"order": "spins opposed in all of the Ni1–Ni2 pairs at 5.88 Å, all of the Ni1–Ni1 pairs at 7.00 Å and none of the Ni1–Ni2 pairs at 8.56 Å", "energy_meV_per_magnetic_atom": -0.2}, {"order": "spins opposed in all of the Ni1–Ni2 pairs at 5.88 Å, all of the Ni1–Ni1 pairs at 7.00 Å and all of the Ni1–Ni2 pairs at 8.56 Å", "energy_meV_per_magnetic_atom": -0.2}, {"order": "spins opposed in all of the Ni1–Ni2 pairs at 5.88 Å, none of the Ni1–Ni1 pairs at 7.00 Å and none of the Ni1–Ni2 pairs at 8.56 Å", "energy_meV_per_magnetic_atom": -0.2}, {"order": "the ground state's order (spins opposed in all of the Ni1–Ni2 pairs at 5.88 Å, none of the Ni1–Ni1 pairs at 7.00 Å and all of the Ni1–Ni2 pairs at 8.56 Å)", "energy_meV_per_magnetic_atom": -0.1}, {"order": "parallel spins", "energy_meV_per_magnetic_atom": 0}]}, "structure": {"cell": {"a": 6.998, "b": 10.421, "c": 10.348, "alpha": 111.05, "beta": 90.03, "gamma": 102.02}, "sites": [["N", "2i", 0.0189, 0.0199, 0.6446], ["H", "2i", 0.0397, 1.0042, 0.2723], ["H", "2i", 0.0863, 0.1899, 0.4899], ["H", "2i", 0.0827, 0.3224, 0.8307], ["H", "2i", 0.1375, 0.8209, 0.328], ["H", "2i", 0.1556, 0.0907, 0.6798], ["H", "2i", 0.1589, 0.8092, 0.7971], ["H", "2i", 0.1605, 0.8508, 0.5782], ["H", "2i", 0.2618, 0.4083, 0.3343], ["H", "2i", 0.2638, 0.9947, 0.4333], ["H", "2i", 0.2639, 0.1453, 0.1793], ["H", "2i", 0.2893, 0.9668, 0.8357], ["H", "2i", 0.3221, -0.0058, 0.1455], ["H", "2i", 0.3152, 0.3998, 0.4769], ["H", "2i", 0.3301, 0.7637, 0.9405], ["H", "2i", 0.4069, 0.5601, 0.2234], ["H", "2i", 0.4365, 0.2687, 0.5899], ["H", "2i", 0.4314, 0.6343, 0.4766], ["Ni", "1a", 0, 0, 0], ["Ni", "1g", 0, 0.5, 0.5], ["C", "2i", 0.0516, 0.8889, 0.5354], ["C", "2i", 0.1227, 0.9188, 0.4091], ["C", "2i", 0.1181, 0.5296, 0.7323], ["C", "2i", 0.1642, 0.4218, 0.9042], ["C", "2i", 0.1962, 0.5416, 0.8702], ["C", "2i", 0.2033, 0.2967, 0.064], ["C", "2i", 0.2367, 0.4282, 0.0319], ["C", "2i", 0.3012, 0.6697, 0.9657], ["C", "2i", 0.344, 0.5561, 0.1261], ["C", "2i", 0.3761, 0.6774, 0.0938], ["C", "2i", 0.4945, 0.1867, 0.8115], ["O", "2i", 0.0225, 0.4118, 0.648], ["O", "2i", 0.1034, 0.1854, 0.9734], ["O", "2i", 0.1463, 0.6361, 0.6957], ["O", "2i", 0.1588, 0.9098, 0.8405], ["O", "2i", 0.2123, 0.0425, 0.1577], ["O", "2i", 0.2611, 0.4593, 0.436], ["O", "2i", 0.278, 0.3036, 0.1783], ["O", "2i", 0.391, 0.1889, 0.7126], ["O", "2i", 0.4462, 0.2952, 0.508], ["O", "2i", 0.4916, 0.0778, 0.8391]], "relaxed_in": "r²SCAN+rVV10", "starting_structure": "a measured one from the Crystallography Open Database"}, "ground_state": {"method": "r²SCAN+rVV10", "program": "dft", "energy_above_hull_meV_per_atom": 106}, "notes_on_the_results": {"notes": ["By their coarse meshes of k-points, the list's energies can be several meV off.", "The lowest orders that were compared lie within 1 meV per magnetic atom of each other, so in this method the crystal would order only below about 10 K, if at all, unless other pairs of spins couple more strongly.", "The magnetic order is undecided, since the lowest states are too close to rank with confidence. One of them has a net moment of 2.0 μB per formula unit, and the values are for another. Spins are opposed in all of the Ni1–Ni2 pairs at 5.88 Å and in none of the Ni1–Ni1 pairs at 7.00 Å.", "This is the lowest state found from 11 collinear starts. The list's distances and energies, per Ni, are from rougher runs with fewer k-points, on the structure relaxed from parallel spins. With the full k-points, and relaxed only where that promised a gain, this state lies 0.1 meV per Ni below parallel spins. Relaxing this order promised next to no gain, so its structure is the one to which the parallel start relaxed. The list leaves out further states, from −0.1 up."]}}